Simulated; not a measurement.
{"formula": "BiSiSe3", "space_group": "R-3", "property": "doping limits", "method": {"name": "r²SCAN+rVV10 supercells of the charged native defects, at one k-point, corrected for their size, and set against HSE06's band edges", "program": "VASP 6.6.1, with our DFT code for the band edges and the permittivity, and pydefect 0.10.1 for the correction", "known_error": "Where two crystals' limits differed by 0.75 eV or more, the one with the lower value had reached the higher measured carrier density in 26 of 26 p-type pairs, mostly against three oxides, and 36 of 47 n-type ones, and in wide gaps the limits can be too hopeful by 0.7 eV or more."}, "notes": ["The limits are from vacancies of Bi, Si and Se; the vacancy of a whole Si₂Se₆ group; interstitial Bi, Si and Se; the antisites Bi on Si, Bi on Se, Si on Bi, Si on Se, Se on Bi and Se on Si. Net charges are in brackets, with any spin. The elements' usual charges are no guide here, so each is taken with its electrons paired at growing charges of both signs, up to one that is too great for it, and beyond 4 only as far as its ions' full charges lead. Unpaired electrons are tried where one of those states has a level for them. A listed state needn't be the defect's stable one anywhere in the gap, and at a high charge may include carriers that the host traps beside it. A defect that rebuilds its bonds in a way that wasn't calculated may cost less, which would make a limit too hopeful. No group was calculated as an interstitial. The supercell has 50 atoms, and its images lie 10.4 Å apart. There, at one mean-value k-point, away from Γ, VASP relaxed 203 defect structures with PBEsol, and then, with r²SCAN+rVV10, each defect's best at each charge that it held. A relaxation stops, often at its first step in the second functional, once it is predicted to gain under 4 meV more in the first or 8 meV in the second, and that gain is counted. One that runs out of steps may have up to 50 meV left. The size correction (after Kumagai and Oba) uses a static permittivity of 7 to 29 by axis.", "A limit is the Fermi level at which the first of these native defects costs nothing, and says nothing of whether a dopant dissolves or is shallow.", "The remaining notes are on the crystal's structure and ground state.", "The ground state's two gaps alone don't show whether spin–orbit coupling has inverted the bands.", "Without spin–orbit coupling, the gap in r²SCAN+rVV10 of a compound of Pb, Bi or Po can be far wider than the real one, as it is in PbTe and Bi₂Te₃.", "With spin–orbit coupling a gap in r²SCAN+rVV10 is usually too narrow, unless the bands are inverted, so it needn't be nearer the real one than the gap without."], "structure": {"cell": {"a": 6.797, "c": 20.546}, "sites": [["Bi", "6c", 0, 0, 0.1671], ["Si", "6c", 0, 0, 0.4442], ["Se", "18f", 0.0018, 0.3207, 0.5908]], "relaxed_in": "r²SCAN+rVV10", "starting_structure": "a guess, made by putting other elements into another crystal's structure, and relaxing or resizing it with learned potentials"}, "values": {"host_band_gap_eV": 1.3, "p_type_limit_above_valence_band_eV": -0.23, "n_type_limit_below_conduction_band_eV": 0.26, "growth_for_these_limits": "the best for each doping"}, "ground_state": {"method": "r²SCAN+rVV10", "program": "our DFT code", "energy_above_hull_meV_per_atom": 0, "magnetic_order": "none"}, "notes_on_the_results": {"notes": ["Aligned by the mean electrostatic potential, HSE06's valence-band top lies 0.16 eV below r²SCAN+rVV10's, and its conduction-band bottom 0.10 eV above r²SCAN+rVV10's, whose gap is 1.04 eV with the supercell's settings. These values leave out spin–orbit coupling, which narrows the ground state's gap by 0.52 eV. The chemical potentials are bounded by the crystal's competing phases, calculated in our DFT code with r²SCAN+rVV10 at 0 K. Any lower form of its own formula is ignored.", "p-type limit: −0.23 eV, counted from the valence-band top into the gap, and so inside the band. Only with the Fermi level there would interstitial Bi (3+) cost nothing. By HSE06's edges that is too near the edge to tell whether p-type doping is hindered. This is in the growth that favours p-type doping most, with chemical potentials, counted from the elements at 0 K, of −0.43 eV for Bi, −0.62 eV for Si and −0.44 eV for Se, in equilibrium with solid Bi₂Se₃ from the Materials Project and solid SiSe₂ (structure by analogy). The limit depends on how stable solid SiSe₂ really is, for which only a predicted structure was used.", "In that growth, with the Fermi level at the valence-band top, the formation energies, in the order in which the donors would pin it, are 0.69 eV for interstitial Bi (3+), 2.60 eV for interstitial Si (4+), 2.19 eV for Bi on Se (3+), 2.29 eV for interstitial Si (3+, spin 1/2), 1.63 eV for interstitial Bi (2+, spin 1/2), 3.50 eV for Si on Se (4+), 1.75 eV for interstitial Si (2+), 3.55 eV for interstitial Se (4+), 4.49 eV for the Si₂Se₆ vacancy (5+, spin 1/2), 1.81 eV for the Se vacancy (2+), 4.95 eV for interstitial Bi (5+), 3.08 eV for interstitial Se (3+, spin 1/2), 2.09 eV for Bi on Se (2+, spin 1/2), 4.37 eV for the Si₂Se₆ vacancy (4+), 3.53 eV for Si on Se (3+, spin 1/2), 2.55 eV for Se on Si (2+), 2.69 eV for interstitial Se (2+), 1.43 eV for Si on Bi (+), 1.57 eV for Bi on Si (+), 4.84 eV for the Si₂Se₆ vacancy (3+, spin 1/2), 1.65 eV for Bi on Se (+), 3.52 eV for Si on Se (2+), 1.95 eV for interstitial Bi (+), 2.21 eV for the Se vacancy (+, spin 1/2), 2.38 eV for Se on Bi (+), 2.40 eV for interstitial Se (+, spin 1/2), 5.01 eV for the Si₂Se₆ vacancy (2+), 2.56 eV for Se on Si (+, spin 1/2), 2.83 eV for interstitial Si (+, spin 1/2), 2.99 eV for Si on Se (+, spin 1/2) and 5.69 eV for the Si₂Se₆ vacancy (+, spin 1/2). Where a defect costs more at a greater charge, by these energies it never takes that charge with the Fermi level in the gap. Interstitial Bi (3+) has 6 Se at 2.90 Å.", "n-type limit: 0.26 eV, counted from the conduction-band bottom into the gap. With the Fermi level there, the Bi vacancy (3−) costs nothing. By HSE06's edges that is too near the edge to tell whether n-type doping is hindered. This is in the growth that favours n-type doping most, with chemical potentials, counted from the elements at 0 K, of 0.00 eV for Bi, 0.00 eV for Si and −0.80 eV for Se, in equilibrium with elemental Bi and elemental Si.", "In that growth, with the Fermi level at the conduction-band bottom, the formation energies, in the order in which the acceptors would pin it, are −0.79 eV for the Bi vacancy (3−), −0.18 eV for Bi on Se (−), −0.56 eV for the Bi vacancy (5−), −0.27 eV for Bi on Se (3−), −0.16 eV for the Si vacancy (2−), 0.14 eV for the Si vacancy (3−, spin 1/2), 0.56 eV for the Si vacancy (4−), 0.63 eV for Si on Se (4−), 0.53 eV for Si on Bi (3−), 0.55 eV for Bi on Si (3−), 1.01 eV for the Se vacancy (4−), 0.52 eV for the Se vacancy (2−), 0.55 eV for Si on Se (2−), 0.83 eV for Se on Bi (3−), 0.83 eV for the Se vacancy (3−, spin 1/2), 1.46 eV for Se on Bi (5−), 0.62 eV for the Bi vacancy (2−, spin 1/2), 1.42 eV for Se on Bi (4−, spin 1/2), 1.63 eV for Se on Si (4−), 0.70 eV for Si on Bi (−), 3.50 eV for Se on Si (5−, spin 1/2), 4.24 eV for Se on Si (6−), 0.71 eV for Bi on Si (−), 3.81 eV for the Si₂Se₆ vacancy (5−, spin 1/2), 2.38 eV for interstitial Bi (3−), 1.64 eV for Se on Bi (2−, spin 1/2), 1.66 eV for interstitial Bi (2−, spin 1/2), 1.69 eV for Se on Si (2−), 1.86 eV for interstitial Si (2−), 3.92 eV for the Si₂Se₆ vacancy (4−, spin 1), 2.23 eV for interstitial Se (2−), 1.12 eV for the Se vacancy (−, spin 1/2), 1.28 eV for Si on Se (−, spin 1/2), 4.07 eV for the Si₂Se₆ vacancy (3−, spin 1/2), 1.75 eV for interstitial Bi (−), 2.11 eV for Se on Bi (−), 2.18 eV for the Bi vacancy (−), 2.43 eV for Se on Si (−, spin 1/2) and 2.80 eV for interstitial Se (−, spin 1/2). Where a defect costs more at a greater charge, by these energies it never takes that charge with the Fermi level in the gap. For the Si₂Se₆ vacancy (2−), a lower form of interstitial Bi (3−), interstitial Bi (4−), interstitial Si (4−), interstitial Se (4−), Se on Bi (7−) and a lower form of Se on Si (6−) there is only a rough estimate from PBEsol, by which each would pin the Fermi level later. Around the Bi vacancy (3−), its 6 nearest Se (at first 2.97 Å away) move about 0.05 Å inwards.", "The Bi vacancy (+), the Si vacancy (2+), the Si vacancy (+), the Se vacancy (4+), the Se vacancy (3+), interstitial Bi (4+), Bi on Si (3+), Bi on Si (2+), Bi on Se (5+), Bi on Se (4+), Si on Bi (3+), Si on Bi (2+), Si on Se (6+), Si on Se (5+), Se on Bi (3+), Se on Bi (2+), Se on Si (4+) and Se on Si (3+) are left out, since each doesn't hold that charge here, and takes electrons from the valence band or from distant atoms. The Bi vacancy (4−), interstitial Si (−), Bi on Si (2−), Bi on Se (2−), Si on Bi (2−), Si on Se (3−) and Se on Si (3−) are left out, since each doesn't hold that charge here, and gives electrons to the conduction band or to distant atoms. Whether a defect holds a charge was tested only in PBEsol or r²SCAN, so a state that is left out might be held with the Fermi level between r²SCAN's band edge and HSE06's. The p-type limit lies beyond r²SCAN's own band edge, so such a state could pin the Fermi level sooner. A hole or an electron in a wide orbital that is made of a band's own states is taken to move with that band's edge from r²SCAN to HSE06. The formation energies above include that change, which is 0.16 eV for interstitial Si (3+, spin 1/2), 0.16 eV for Bi on Se (2+, spin 1/2), 0.33 eV for Si on Se (2+), 0.16 eV for Se on Si (+, spin 1/2), 0.33 eV for the Bi vacancy (−) and 0.16 eV for the Bi vacancy (2−, spin 1/2)."]}, "run_times": {"this_property": ["Our DFT code, r²SCAN single point, 2 runs (10 atoms): 10 s (50 k-points) and 22 s (196 k-points) on 4 vCPUs (Intel Xeon).", "Our DFT code, r²SCAN single point with band energies, 2 runs (10 atoms, 50 k-points): 9 s (bands at 3 k-points) and 19 s (bands at 36 k-points) on 4 vCPUs.", "Our DFT code, HSE06 single point with band energies (10 atoms, 4×4×4 k-mesh, bands at 1 k-point): 2.0 min on 16 vCPUs (Intel Xeon).", "Our DFT code, r²SCAN single point with band energies (10 atoms, 81 k-points, bands at 4 k-points): 10 s on 4 vCPUs (Intel Xeon).", "Our DFT code, r²SCAN DFPT Γ-point phonons, permittivity and Born charges with their ground state (10 atoms, 98 k-points, further k-points of its own for the field's response): 97 s on 16 vCPUs (Intel Xeon).", "pydefect, finite-size charge corrections, 275 runs: 2 to 4 s each on 4 vCPUs, summing to 12 min.", "Its runs, timed or not, include those on the perfect crystal, and any on an element, but not those behind its hull of competing phases."]}}